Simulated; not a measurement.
{"formula": "MgNiP2O7", "space_group": "C2", "property": "lattice thermal conductivity", "of": {"temperature_K": 300}, "method": {"name": "the phonons' Boltzmann equation with three-phonon, four-phonon and isotope scattering but none by spins, and wave-like tunnelling between branches, on forces from r²SCAN+U", "program": "The DFT code, phono3py 4.13 and FourPhonon 1.3, with our own scripts for the force constants", "known_error": "In our tests near 300 K, some in PBEsol, crystals that were too anharmonic for this method or had imaginary modes came out at 0.3 to 4 times the measured value."}, "notes": ["The crystal is taken as perfectly ordered, and any mixing of its elements on one kind of site, as in a solid solution, would usually lower the conductivity, and greatly if their masses differ widely.", "The forces are those of the antiferromagnetic state that was calculated, at 0 K. Heat that the spins carry is left out, and so is their scattering of phonons. That scattering would lower the lattice's part, above all where the spins are disordered. In our test at 300 K, MnF₂, MnO and MnTe, and NiO and Fe₂O₃ with a U, came out at 0.7 to 1.4 times their measured conductivities, but Cr₂O₃ at 3.4 times.", "An element's sites are numbered in the order in which the structure lists them.", "Wavevectors q are in the reciprocal axes of the conventional cell.", "The remaining notes are on the crystal's structure and ground state.", "In our tests on oxides of divalent Mn or Ni, the gap in r²SCAN with a U was mostly too narrow, by up to 1.8 eV.", "r²SCAN+U can choose the wrong magnetic order, or give one to a crystal that really has none."], "caution": "Some of these results are doubtful; see the notes after them.", "values": {"conductivity_W_per_m_K": null}, "structure": {"cell": {"a": 6.446, "b": 8.27, "c": 4.492, "beta": 103.3}, "sites": [["Mg", "2a", 0, 0, 0], ["Ni", "2a", 0, 0.3737, 0], ["P", "4c", 0.2197, 0.692, 0.407], ["O", "2b", 0, 0.7093, 0.5], ["O", "4c", 0.12, 0.1867, 0.2854], ["O", "4c", 0.2216, 0.5372, 0.2256], ["O", "4c", 0.2333, 0.8433, 0.2179]], "relaxed_in": "r²SCAN+U (U = 2.4 eV on Ni)", "starting_structure": "a calculated one from the Materials Project"}, "ground_state": {"method": "r²SCAN+U", "program": "dft", "energy_above_hull_meV_per_atom": 7, "magnetic_order": "antiferromagnetic"}, "notes_on_the_results": {"notes": ["The conductivity isn't settled, since the calculation gives its phonons a mean width of 10.9% of their frequencies, which is too wide for the method, whose limit is 8%. That width may be the method's error, since the crystal has stiff bonds, with phonons up to 1229 cm⁻¹, and where such bonds swing, as in a molecular ion, this method can overstate four-phonon scattering. Without four-phonon scattering, whose calculated rates are unsure once they are so high, the mean width would be 5.9%. The fitted force constants give no imaginary phonon.", "The solution itself came to 1.79 W/(m K), as a mean over directions. That and the figures below may be far off, and count as no values. In our tests, crystals that were too anharmonic mostly came out at 0.4 to 0.9 times their measured conductivities, but CuI at 4 times. The force constants were fitted to the forces in 70 randomly displaced supercells, with Born charges found by perturbation theory with PBEsol+U, on the crystal as relaxed in that, with a U of 6.2 eV on Ni.", "By direction, the solution came to 1.89 W/(m K) along a, 1.46 along b and 2.07 along c, and its principal values are 1.46, 1.83 and 2.08. The lowest lies along b.", "The heat capacity is 2.54 MJ/(m³ K). In displacements as large as classical thermal motion's, the cubic forces are 13% of the harmonic ones. The strongest bonds set that figure, which says little of a loosely held atom. Over all the modes, most of which carry little heat, the phonons' widths are on average 10.9% of their frequencies, and would be 5.9% without four-phonon scattering. Four-phonon collisions make 28% of the scattering of those that carry the heat.", "Half of the heat is carried by phonons below 130 cm⁻¹, and nine tenths below 449, in a spectrum that reaches 1229 and whose widest gap runs from 737 to 946. Half is carried by free paths of over 1.7 nm, in modes that hold 2.7% of the heat capacity. Half is carried by phonons that are faster than 3.0 km/s, and half by those that live longer than 0.70 ps. These medians follow whichever modes still carry the heat, so more scattering can raise them.", "By frequency, in steps of 100 cm⁻¹ from zero, the shares of the heat are 45, 16, 14, 12, 4 and 6%, with 3% above 600. By branch, counted from the lowest at each wavevector, the first 6 carry 10, 33, 7, 3, 3 and 2%, and the other 27 together 42%.", "These are the 8 modes with the largest shares of the heat on this mesh of 770 wavevectors, each with its number of equivalent wavevectors, its frequency, speed and lifetime, and their joint share: branch 2 at q = (1/7, 0, −1/11), ×2, 41 cm⁻¹, 4.4 km/s, 40 ps, 10.7%; branch 2 at q = (0, 0, 1/11), ×2, 38 cm⁻¹, 5.3 km/s, 21 ps, 7.5%; branch 2 at q = (0, 1/5, 0), ×2, 43 cm⁻¹, 5.3 km/s, 6.0 ps, 2.7%; branch 1 at q = (0, 0, 1/11), ×2, 31 cm⁻¹, 4.4 km/s, 6.6 ps, 1.6%; branch 2 at q = (2/7, 0, −2/11), ×2, 79 cm⁻¹, 4.0 km/s, 9.6 ps, 1.4%; branch 2 at q = (0, 1/5, 1/11), ×4, 41 cm⁻¹, 3.6 km/s, 3.9 ps, 1.3%; branch 1 at q = (1/7, 0, −1/11), ×2, 37 cm⁻¹, 4.4 km/s, 4.1 ps, 1.1%; branch 2 at q = (1/7, 1/5, −1/11), ×4, 59 cm⁻¹, 5.0 km/s, 1.8 ps, 1.1%. The modes nearest Γ also stand for the longer waves that the mesh misses, so their shares, and those of the lowest frequencies, depend on the mesh. The four-phonon rates are sampled at random, so the lifetime and share of a mode that is scattered mostly that way can be far off.", "It would be 65% higher without four-phonon scattering, the same with one isotope of each element, and the same by relaxation times. The rise without four-phonon scattering is more than those collisions' share suggests, partly since it rests on modes with little other scattering, which are sampled coarsely. Tunnelling between modes gives 34% of it, or 0.61 W/(m K), which is left out of the shares of the heat above. Our own correction for the longest sound waves, which phono3py's mesh samples poorly, gives 8% of the conductivity. In grains of 100 nm, whose walls scatter every phonon, it is 1.60 W/(m K), or 89% as much. That includes 0.61 W/(m K) of tunnelling, which was calculated again with the walls' scattering added to the modes' widths. Of the heat in those grains, tunnelling aside, half is carried below 181 cm⁻¹ and nine tenths below 536, and the lowest three branches carry 41%. With tunnelling, the conductivity within such a grain is 1.68 W/(m K) along a, 1.40 along b and 1.70 along c. Tunnelling isn't calculated again for the mean values without four-phonon scattering and with one isotope of each element, but is held at 0.61 W/(m K).", "By the fitted force constants, the lowest optical mode at Γ is 96 cm⁻¹, with 89% of its kinetic energy on O (60% on O1 and 17% on O3); and the lowest mode of the waves that double the cell, at q = (1/2, 1/2, 1/2), is 41 cm⁻¹, with 78% of its kinetic energy on O (47% on O1 and 17% on O3) and 12% on P. A mode can be low because its atoms are heavy, so these shares needn't show which atom is held most loosely.", "At 300 K its phonons are strongly damped. Heat then also shifts their frequencies, which is left out, and can change the value by a third or more. The widths and the four-phonon share may be too high, and the conductivity too low, since the crystal has stiff bonds, with phonons up to 1229 cm⁻¹, and where such bonds swing, as in a molecular ion, this method can overstate four-phonon scattering.", "A separate calculation of its harmonic spectrum, by frozen waves, found no imaginary mode at its own wavevectors."]}, "run_times": {"this_property": ["Drawing of randomly displaced supercells: 3 s on 4 vCPUs (AMD EPYC).", "r²SCAN+U single point, 74 runs (spin-polarised): from 11 s (66 atoms, 4 k-points) to 51 s (110 atoms, 2×2×2 k-mesh) on 16 vCPUs, summing to 30 min.", "PBEsol+U single point (22 atoms, 45 k-points, spin-polarised): 16 s on 4 vCPUs (AMD EPYC).", "PBEsol+U single point (22 atoms, 192 k-points, spin-polarised): 23 s on 16 vCPUs (AMD EPYC).", "PBEsol+U relaxation (22 atoms, 45 k-points, spin-polarised, 7 steps): 17 s on 16 vCPUs (AMD EPYC).", "PBEsol+U single point with band energies, 2 runs (22 atoms, 192 k-points, spin-polarised): 22 s (bands at 28 k-points) and 40 s (bands at 90 k-points) on 16 vCPUs (AMD EPYC).", "PBEsol+U DFPT permittivity and Born charges with their ground state (22 atoms, 45 k-points, further k-points of its own for the field's response, spin-polarised): 60 s on 16 vCPUs (AMD EPYC).", "phono3py and FourPhonon, phonon Boltzmann transport with three-phonon scattering and randomly sampled four-phonon processes, after a fit of force constants to given forces (11 atoms, 770 three-phonon q-points): 6.8 min on 16 vCPUs (AMD EPYC).", "Together these used 11 vCPU-hours."]}}